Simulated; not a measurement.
{"formula": "URu3B2", "space_group": "P6/mmm", "property": "phonon spectrum", "method": {"name": "harmonic phonons by finite displacements in r²SCAN", "program": "Our DFT code for the forces and phonopy 4.13 for the interpolation, with our own scripts for the force constants and sums", "known_error": "In our tests of r²SCAN, 11 of 136 crystals with a measured structure had an imaginary mode, and in 7 crystals whose lowest mode was at 20i to 73i cm⁻¹, VASP's lay within 9 cm⁻¹ of it."}, "notes": ["The force constants are from frozen waves at 6 distinct wavevectors, on a superlattice that is at least 10 Å across.", "The electrons are smeared by 0.15 eV, which weakens any anomaly that comes from the Fermi surface.", "The zone's boundary is listed only where a wave doubles the cell.", "The k-points can move a metal's low modes far: in our tests a denser mesh raised one by half in one metal, and made a large imaginary one real in another.", "The dispersion's lines are in the reciprocal axes of the conventional cell, and run from Γ up to the wave that doubles the primitive cell. A point with * is interpolated, which is least sure for the lowest branches, and can make a real mode imaginary.", "A negative frequency is an imaginary one.", "The vibrations are calculated without spin–orbit coupling, which can shift them with such heavy atoms.", "The remaining notes are on the crystal's structure and ground state.", "A partly filled 5f shell has several states in r²SCAN, and a calculation can end in one that is up to 0.1 eV per atom above the lowest, with another gap and another ranking of the magnetic orders. In our tests, r²SCAN's volumes for metals with moments on uranium ran from 4% too small to 7% too large.", "DFT can miss strong correlation in the 5f bands of uranium, so the real states at the Fermi level may be quite different.", "r²SCAN can give a metal moments that are too large, or that the real one lacks, and can choose the wrong order."], "caution": "Some of these results are doubtful; see the notes after them.", "values": {"has_imaginary_modes": true, "most_imaginary_frequency_cm-1": -55, "most_imaginary_at": "M", "highest_frequency_cm-1": 748, "optical_frequencies_at_gamma_cm-1": [-11, 87, 87, 92, 150, 150, 188, 188, 344, 430, 430, 553, 588, 588, 659], "frequencies_at_zone_boundary_cm-1": {"M": [-55, 65, 76, 99, 113, 135, 148, 148, 152, 177, 254, 300, 416, 506, 560, 584, 592, 623], "L": [18, 36, 110, 154, 156, 172, 172, 200, 224, 242, 285, 305, 456, 462, 468, 481, 644, 690], "A": [46, 46, 64, 129, 129, 160, 165, 165, 242, 242, 245, 309, 442, 442, 485, 485, 607, 748]}, "dispersion_cm-1": {"(ζ, 0, 0)": {"ζ = 0": [-11, 0, 0, 0, 87, 87, 92, 150, 150, 188, 188, 344, 430, 430, 553, 588, 588, 659], "ζ = 1/8*": [-20, 28, 39, 51, 89, 94, 97, 150, 150, 187, 194, 341, 428, 438, 556, 587, 589, 655], "ζ = 1/4*": [-36, 50, 65, 81, 100, 103, 124, 149, 150, 185, 211, 330, 423, 461, 564, 581, 590, 645], "ζ = 3/8*": [-50, 61, 74, 95, 109, 125, 146, 148, 149, 180, 237, 313, 418, 489, 569, 576, 591, 632], "ζ = 1/2": [-55, 65, 76, 99, 113, 135, 148, 148, 152, 177, 254, 300, 416, 506, 560, 584, 592, 623]}, "(ζ, ζ, 0)": {"ζ = 0": [-11, 0, 0, 0, 87, 87, 92, 150, 150, 188, 188, 344, 430, 430, 553, 588, 588, 659], "ζ = 1/6*": [21, 55, 63, 86, 98, 103, 137, 148, 150, 184, 218, 325, 424, 468, 568, 576, 592, 641], "ζ = 1/4*": [50, 64, 79, 94, 104, 117, 142, 152, 160, 181, 249, 302, 424, 499, 554, 585, 598, 622], "ζ = 1/3*": [65, 82, 82, 93, 93, 131, 131, 153, 166, 180, 277, 277, 427, 526, 526, 601, 603, 603], "ζ = 1/2": [-55, 65, 76, 99, 113, 135, 148, 148, 152, 177, 254, 300, 416, 506, 560, 584, 592, 623]}, "(0, 0, ζ)": {"ζ = 0": [-11, 0, 0, 0, 87, 87, 92, 150, 150, 188, 188, 344, 430, 430, 553, 588, 588, 659], "ζ = 1/8*": [-17, 39, 39, 78, 92, 92, 126, 161, 161, 200, 200, 340, 436, 436, 565, 565, 590, 651], "ζ = 1/4": [20, 54, 54, 105, 105, 122, 177, 177, 190, 223, 223, 328, 454, 454, 512, 512, 632, 666], "ζ = 3/8*": [50, 50, 52, 121, 121, 150, 174, 174, 231, 238, 238, 315, 461, 461, 476, 476, 614, 727], "ζ = 1/2": [46, 46, 64, 129, 129, 160, 165, 165, 242, 242, 245, 309, 442, 442, 485, 485, 607, 748]}}, "density_of_states": {"bin_width_cm-1": 40, "percent_of_modes": [3, 11, 9, 14, 13, 6, 5, 5, 1, 0, 3, 9, 5, 3, 4, 4, 4, 1, 0], "percent_imaginary": 0.9}, "mean_frequency_cm-1": null, "zero_point_energy_meV_per_atom": null, "vibrational_entropy_J_per_K_mol_atoms": null, "isochoric_heat_capacity_J_per_K_mol_atoms": null}, "structure": {"cell": {"a": 5.472, "c": 2.982}, "sites": [["U", "1a", 0, 0, 0], ["Ru", "3g", 0.5, 0, 0.5], ["B", "2c", "1/3", "2/3", 0]], "relaxed_in": "r²SCAN", "starting_structure": "a calculated one from the Materials Project"}, "ground_state": {"method": "r²SCAN", "program": "our DFT code", "energy_above_hull_meV_per_atom": 0, "magnetic_order": "ferromagnetic"}, "notes_on_the_results": {"notes": ["The imaginary modes weren't calculated again with more k-points, although too few can make one where the bands are steep.", "There are imaginary modes at 2 of the 6 wavevectors that were calculated. The lowest calculated mode is 55i cm⁻¹ at M. It has 99% of its kinetic energy on Ru, and moves the atoms mostly perpendicular to c. Ru moves furthest. So in r²SCAN the crystal would distort at 0 K, but that functional can invent such a mode in a magnetic metal. In our test it gave a stable ferromagnet (hcp Co) a mode of about 250i cm⁻¹ in two codes, where PBEsol has a real one at 266 cm⁻¹.", "The sums over the modes don't count as values, since they need every mode to be real. With every imaginary mode, which is 0.9% of all, taken as a real one of the same size, the sums over the zone give a mean frequency of 283 cm⁻¹, a zero-point energy of 52.7 meV per atom, and at 298 K an entropy of 27.2 and a heat capacity of 20.6 J/(K·mol of atoms). The lowest gap in the spectrum runs from 344 to 416 cm⁻¹.", "The forces are those of its calculated ferromagnetic order at 0 K.", "The remaining notes are on the crystal's structure and ground state.", "The ground state's moments on uranium are the spins alone, without the orbital moments that spin–orbit coupling brings. The real moments on uranium, and their order, may be quite different, and in many such metals they vanish.", "Spin–orbit coupling takes the ground state's density of states at the Fermi level from 0.54 to 0.43 per eV per atom."]}, "run_times": {"this_property": ["Our DFT code, r²SCAN single point (6 atoms, 2,000 k-points, spin-polarised): 75 s on 4 vCPUs (Intel Xeon).", "Our DFT code, r²SCAN single point, 20 runs (spin-polarised): from 2.8 min (6 atoms, 2,000 k-points) to 16 min (24 atoms, 500 k-points) on 16 vCPUs, summing to 2.4 h.", "phonopy, phonon spectrum and thermal properties from given force constants (6 atoms): 1 s on 4 vCPUs (Intel Xeon).", "phonopy, phonon density of states from given force constants (6 atoms): 1 s on 4 vCPUs (Intel Xeon).", "phonopy, phonon dispersion from given force constants (6 atoms): 1 s on 4 vCPUs (Intel Xeon).", "Together these used 39 vCPU-hours."]}}